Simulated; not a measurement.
{"material": "amorphous Zr₁O₁.₇₁N₀.₁₉ on 4H-SiC", "family": "amorphous insulators on GaN and silicon carbide", "design": {"channel": "4H-SiC", "host": "Zr", "guest": null, "share": 0.4, "nitrogen": 0.1}, "what": "one periodic stack of amorphous Zr₁O₁.₇₁N₀.₁₉ and 4H-SiC(0001), with two interfaces", "formula": "Zr33C120H24N8O66Si120", "method": "Quenched from the melt with the learned potential PET-MAD, and partly relaxed in r²SCAN with the channel's inner planes held. The barriers use this stack's line-up, HSE06 edges for the channel, and dielectric-dependent PBE0 edges for the vibrating glass. The channel is two mirrored halves, whose backs are capped with hydrogen and face each other across a gap.", "check_against_measurements": {"summary": "Barriers for holes were compared with 18 photoemission values from three groups, mostly of simple oxides on GaN. A change of insulator within one group's values was 0.63 eV off, against 1.03 eV for predicting no change, but among the metal oxides alone it was hardly better than predicting no change. Barriers for electrons failed the same check (1.6 eV off, no better than no change), and oxynitrides, the interface's own dipole and the other properties are unchecked.", "properties": {"barrier for holes": {"bar": "missed, with an error in a change of 0.63 eV, where 0.5 was allowed and predicting no change gives 1.03", "least_change_taken_as_resolved": "0.65 eV"}}, "failed": {"barrier for electrons": "an error in a change of 1.63 eV, against a bar of 0.50 and 1.60 for predicting no change"}}, "caveats": ["The hybrid's gaps of these glasses can miss those of real films by about 2 eV either way. Silica's is 9.9 eV against a measured 8.9 (Afanas'ev and Stesmans, 2000), and MgO's barriers on GaN are 2.3 eV for holes and 0.1 for electrons, against a measured 1.2 and 2.8 (Supardan and colleagues, 2019)."], "caution": "Some of these results are doubtful; see the notes after them.", "quench_ps": 13.8, "barriers_ev": {"electrons": -0.15, "holes": 1.75}, "r2scan_gap_at_one_k_point_ev": 2.303, "largest_force_left_ev_angstrom": 0.034, "structure_from_learned_potential": {"lattice_angstrom": [[9.228, 5.328, 0.0], [-9.228, 5.328, 0.0], [0.0, 0.0, 44.03]], "sites_fractional": [["Si", 0.9971, 0.5031, 0.6226], ["Si", 0.1687, 0.8394, 0.6217], ["Si", 0.9958, 0.0026, 0.6225], ["Si", 0.1669, 0.3346, 0.6234], ["Si", 0.329, 0.6652, 0.6224], ["Si", 0.3311, 0.1678, 0.6241], ["Si", 0.5023, 0.5018, 0.6231], ["Si", 0.6639, 0.8349, 0.623], ["Si", 0.5, 0.0032, 0.6226], ["Si", 0.6642, 0.3337, 0.6243], ["Si", 0.832, 0.6673, 0.6231], ["Si", 0.8325, 0.1713, 0.622], ["C", 0.1652, 0.669, 0.6082], ["C", 0.3345, 0.0045, 0.6082], ["C", 0.1651, 0.1677, 0.6089], ["C", 0.3339, 0.5, 0.6088], ["C", 0.4968, 0.8336, 0.6087], ["C", 0.4988, 0.334, 0.6094], ["C", 0.6669, 0.6688, 0.6087], ["C", 0.8301, 0.0019, 0.6081], ["C", 0.666, 0.1702, 0.6083], ["C", 0.8294, 0.5, 0.6086], ["C", 0.9979, 0.8354, 0.6088], ["C", 0.0016, 0.3371, 0.6087], ["Si", 0.1666, 0.667, 0.5653], ["Si", 0.3337, 0.0011, 0.5654], ["Si", 0.1664, 0.1669, 0.5656], ["Si", 0.3334, 0.4997, 0.5655], ["Si", 0.4993, 0.8334, 0.5656], ["Si", 0.4998, 0.3333, 0.5659], ["Si", 0.6667, 0.6669, 0.5655], ["Si", 0.8326, 0.0002, 0.5653], ["Si", 0.6666, 0.1677, 0.5654], ["Si", 0.8322, 0.4996, 0.5656], ["Si", 0.9992, 0.8336, 0.5655], ["Si", 0.0005, 0.334, 0.5655], ["C", 0.1667, 0.5, 0.551], ["C", 0.3333, 0.8333, 0.551], ["C", 0.1667, 1.0, 0.551], ["C", 0.3333, 0.3333, 0.551], ["C", 0.5, 0.6667, 0.551], ["C", 0.5, 0.1667, 0.551], ["C", 0.6667, 0.5, 0.551], ["C", 0.8333, 0.8333, 0.551], ["C", 0.6667, 1.0, 0.551], ["C", 0.8333, 0.3333, 0.551], ["C", 0.0, 0.6667, 0.551], ["C", 0.0, 0.1667, 0.551], ["Si", 0.1667, 0.5, 0.508], ["Si", 0.3333, 0.8333, 0.508], ["Si", 0.1667, 1.0, 0.508], ["Si", 0.3333, 0.3333, 0.508], ["Si", 0.5, 0.6667, 0.508], ["Si", 0.5, 0.1667, 0.508], ["Si", 0.6667, 0.5, 0.508], ["Si", 0.8333, 0.8333, 0.508], ["Si", 0.6667, 1.0, 0.508], ["Si", 0.8333, 0.3333, 0.508], ["Si", 0.0, 0.6667, 0.508], ["Si", 0.0, 0.1667, 0.508], ["C", 0.1667, 0.6667, 0.4937], ["C", 0.3333, 0.0, 0.4937], ["C", 0.1667, 0.1667, 0.4937], ["C", 0.3333, 0.5, 0.4937], ["C", 0.5, 0.8333, 0.4937], ["C", 0.5, 0.3333, 0.4937], ["C", 0.6667, 0.6667, 0.4937], ["C", 0.8333, 0.0, 0.4937], ["C", 0.6667, 0.1667, 0.4937], ["C", 0.8333, 0.5, 0.4937], ["C", 0.0, 0.8333, 0.4937], ["C", 0.0, 0.3333, 0.4937], ["Si", 0.1667, 0.6667, 0.4508], ["Si", 0.3333, 0.0, 0.4508], ["Si", 0.1667, 0.1667, 0.4508], ["Si", 0.3333, 0.5, 0.4508], ["Si", 0.5, 0.8333, 0.4508], ["Si", 0.5, 0.3333, 0.4508], ["Si", 0.6667, 0.6667, 0.4508], ["Si", 0.8333, 0.0, 0.4508], ["Si", 0.6667, 0.1667, 0.4508], ["Si", 0.8333, 0.5, 0.4508], ["Si", 0.0, 0.8333, 0.4508], ["Si", 0.0, 0.3333, 0.4508], ["C", 1.0, 0.5, 0.4367], ["C", 0.1667, 0.8333, 0.4367], ["C", 0.0, 0.0, 0.4367], ["C", 0.1667, 0.3333, 0.4367], ["C", 0.3333, 0.6667, 0.4367], ["C", 0.3333, 0.1667, 0.4367], ["C", 0.5, 0.5, 0.4367], ["C", 0.6667, 0.8333, 0.4367], ["C", 0.5, 1.0, 0.4367], ["C", 0.6667, 0.3333, 0.4367], ["C", 0.8333, 0.6667, 0.4367], ["C", 0.8333, 0.1667, 0.4367], ["Si", 1.0, 0.5, 0.3937], ["Si", 0.1667, 0.8333, 0.3937], ["Si", 0.0, 0.0, 0.3937], ["Si", 0.1667, 0.3333, 0.3937], ["Si", 0.3333, 0.6667, 0.3937], ["Si", 0.3333, 0.1667, 0.3937], ["Si", 0.5, 0.5, 0.3937], ["Si", 0.6667, 0.8333, 0.3937], ["Si", 0.5, 1.0, 0.3937], ["Si", 0.6667, 0.3333, 0.3937], ["Si", 0.8333, 0.6667, 0.3937], ["Si", 0.8333, 0.1667, 0.3937], ["C", 0.1667, 0.6667, 0.3793], ["C", 0.3333, 0.0, 0.3793], ["C", 0.1667, 0.1667, 0.3793], ["C", 0.3333, 0.5, 0.3793], ["C", 0.5, 0.8333, 0.3793], ["C", 0.5, 0.3333, 0.3793], ["C", 0.6667, 0.6667, 0.3793], ["C", 0.8333, 0.0, 0.3793], ["C", 0.6667, 0.1667, 0.3793], ["C", 0.8333, 0.5, 0.3793], ["C", 0.0, 0.8333, 0.3793], ["C", 0.0, 0.3333, 0.3793], ["H", 0.1667, 0.6667, 0.355], ["H", 0.3333, 0.0, 0.355], ["H", 0.1667, 0.1667, 0.355], ["H", 0.3333, 0.5, 0.355], ["H", 0.5, 0.8333, 0.355], ["H", 0.5, 0.3333, 0.355], ["H", 0.6667, 0.6667, 0.355], ["H", 0.8333, 0.0, 0.355], ["H", 0.6667, 0.1667, 0.355], ["H", 0.8333, 0.5, 0.355], ["H", 0.0, 0.8333, 0.355], ["H", 0.0, 0.3333, 0.355], ["Si", 0.0037, 0.5042, 0.9994], ["Si", 0.1706, 0.8351, 0.999], ["Si", 0.005, 0.0035, 0.9999], ["Si", 0.1731, 0.3375, 1.0], ["Si", 0.3367, 0.6689, 0.0004], ["Si", 0.3392, 0.1704, 0.9996], ["Si", 0.5039, 0.5016, 0.0008], ["Si", 0.6677, 0.8345, 0.9982], ["Si", 0.5035, 0.0017, 0.0009], ["Si", 0.6744, 0.3348, 0.0016], ["Si", 0.8333, 0.6693, 0.0], ["Si", 0.8388, 0.1692, 0.0006], ["C", 0.169, 0.6695, 0.0139], ["C", 0.3347, 0.0018, 0.0139], ["C", 0.1717, 0.1699, 0.014], ["C", 0.3372, 0.5022, 0.0145], ["C", 0.5021, 0.8348, 0.0143], ["C", 0.5049, 0.3342, 0.0142], ["C", 0.6687, 0.6684, 0.0143], ["C", 0.8373, 0.0014, 0.0138], ["C", 0.6714, 0.1676, 0.015], ["C", 0.8379, 0.5043, 0.0144], ["C", 0.003, 0.8352, 0.0131], ["C", 0.0056, 0.3382, 0.0138], ["Si", 0.1669, 0.6674, 0.057], ["Si", 0.3331, 0.0001, 0.057], ["Si", 0.1675, 0.1672, 0.0571], ["Si", 0.3339, 0.5004, 0.0573], ["Si", 0.5005, 0.8334, 0.057], ["Si", 0.5006, 0.3332, 0.0572], ["Si", 0.667, 0.6672, 0.057], ["Si", 0.8338, 0.9999, 0.0568], ["Si", 0.6675, 0.1665, 0.0575], ["Si", 0.8343, 0.5009, 0.0573], ["Si", 0.0004, 0.8337, 0.0568], ["Si", 0.0012, 0.3344, 0.057], ["C", 0.1667, 0.5, 0.0714], ["C", 0.3333, 0.8333, 0.0714], ["C", 0.1667, 1.0, 0.0714], ["C", 0.3333, 0.3333, 0.0714], ["C", 0.5, 0.6667, 0.0714], ["C", 0.5, 0.1667, 0.0714], ["C", 0.6667, 0.5, 0.0714], ["C", 0.8333, 0.8333, 0.0714], ["C", 0.6667, 1.0, 0.0714], ["C", 0.8333, 0.3333, 0.0714], ["C", 0.0, 0.6667, 0.0714], ["C", 0.0, 0.1667, 0.0714], ["Si", 0.1667, 0.5, 0.1144], ["Si", 0.3333, 0.8333, 0.1144], ["Si", 0.1667, 1.0, 0.1144], ["Si", 0.3333, 0.3333, 0.1144], ["Si", 0.5, 0.6667, 0.1144], ["Si", 0.5, 0.1667, 0.1144], ["Si", 0.6667, 0.5, 0.1144], ["Si", 0.8333, 0.8333, 0.1144], ["Si", 0.6667, 1.0, 0.1144], ["Si", 0.8333, 0.3333, 0.1144], ["Si", 0.0, 0.6667, 0.1144], ["Si", 0.0, 0.1667, 0.1144], ["C", 0.1667, 0.6667, 0.1287], ["C", 0.3333, 0.0, 0.1287], ["C", 0.1667, 0.1667, 0.1287], ["C", 0.3333, 0.5, 0.1287], ["C", 0.5, 0.8333, 0.1287], ["C", 0.5, 0.3333, 0.1287], ["C", 0.6667, 0.6667, 0.1287], ["C", 0.8333, 0.0, 0.1287], ["C", 0.6667, 0.1667, 0.1287], ["C", 0.8333, 0.5, 0.1287], ["C", 0.0, 0.8333, 0.1287], ["C", 0.0, 0.3333, 0.1287], ["Si", 0.1667, 0.6667, 0.1716], ["Si", 0.3333, 0.0, 0.1716], ["Si", 0.1667, 0.1667, 0.1716], ["Si", 0.3333, 0.5, 0.1716], ["Si", 0.5, 0.8333, 0.1716], ["Si", 0.5, 0.3333, 0.1716], ["Si", 0.6667, 0.6667, 0.1716], ["Si", 0.8333, 0.0, 0.1716], ["Si", 0.6667, 0.1667, 0.1716], ["Si", 0.8333, 0.5, 0.1716], ["Si", 0.0, 0.8333, 0.1716], ["Si", 0.0, 0.3333, 0.1716], ["C", 1.0, 0.5, 0.1857], ["C", 0.1667, 0.8333, 0.1857], ["C", 0.0, 0.0, 0.1857], ["C", 0.1667, 0.3333, 0.1857], ["C", 0.3333, 0.6667, 0.1857], ["C", 0.3333, 0.1667, 0.1857], ["C", 0.5, 0.5, 0.1857], ["C", 0.6667, 0.8333, 0.1857], ["C", 0.5, 1.0, 0.1857], ["C", 0.6667, 0.3333, 0.1857], ["C", 0.8333, 0.6667, 0.1857], ["C", 0.8333, 0.1667, 0.1857], ["Si", 1.0, 0.5, 0.2287], ["Si", 0.1667, 0.8333, 0.2287], ["Si", 0.0, 0.0, 0.2287], ["Si", 0.1667, 0.3333, 0.2287], ["Si", 0.3333, 0.6667, 0.2287], ["Si", 0.3333, 0.1667, 0.2287], ["Si", 0.5, 0.5, 0.2287], ["Si", 0.6667, 0.8333, 0.2287], ["Si", 0.5, 1.0, 0.2287], ["Si", 0.6667, 0.3333, 0.2287], ["Si", 0.8333, 0.6667, 0.2287], ["Si", 0.8333, 0.1667, 0.2287], ["C", 0.1667, 0.6667, 0.2431], ["C", 0.3333, 0.0, 0.2431], ["C", 0.1667, 0.1667, 0.2431], ["C", 0.3333, 0.5, 0.2431], ["C", 0.5, 0.8333, 0.2431], ["C", 0.5, 0.3333, 0.2431], ["C", 0.6667, 0.6667, 0.2431], ["C", 0.8333, 0.0, 0.2431], ["C", 0.6667, 0.1667, 0.2431], ["C", 0.8333, 0.5, 0.2431], ["C", 0.0, 0.8333, 0.2431], ["C", 0.0, 0.3333, 0.2431], ["H", 0.1667, 0.6667, 0.2674], ["H", 0.3333, 0.0, 0.2674], ["H", 0.1667, 0.1667, 0.2674], ["H", 0.3333, 0.5, 0.2674], ["H", 0.5, 0.8333, 0.2674], ["H", 0.5, 0.3333, 0.2674], ["H", 0.6667, 0.6667, 0.2674], ["H", 0.8333, 0.0, 0.2674], ["H", 0.6667, 0.1667, 0.2674], ["H", 0.8333, 0.5, 0.2674], ["H", 0.0, 0.8333, 0.2674], ["H", 0.0, 0.3333, 0.2674], ["O", 0.0215, 0.3765, 0.7757], ["O", 0.1681, 0.3339, 0.6615], ["Zr", 0.0631, 0.417, 0.6907], ["O", 0.3755, 0.0842, 0.9082], ["Zr", 0.287, 0.0913, 0.8674], ["O", 0.7325, 0.1888, 0.7848], ["O", 0.6937, 0.3365, 0.9644], ["O", 0.151, 0.1518, 0.8495], ["O", 0.2106, 0.6587, 0.7801], ["O", 0.3413, 0.7655, 0.8993], ["O", 0.5895, 0.6126, 0.8413], ["Zr", 0.4461, 0.3954, 0.7519], ["O", 0.0737, 0.9527, 0.7135], ["N", 0.7759, 0.4798, 0.8504], ["Zr", 0.3647, 0.3936, 0.9293], ["O", 0.8794, 0.9935, 0.9105], ["O", 0.1685, 0.8477, 0.6586], ["Zr", 0.9927, 0.1737, 0.9338], ["O", 0.7855, 0.8761, 0.7262], ["Zr", 0.8611, 0.3434, 0.8153], ["O", 0.8575, 0.1796, 0.9638], ["O", 0.4296, 0.5732, 0.7752], ["Zr", 0.4936, 0.6756, 0.6847], ["O", 0.5592, 0.3909, 0.7876], ["O", 0.0979, 0.7917, 0.7585], ["O", 0.3228, 0.1694, 0.6614], ["Zr", 0.1678, 0.1514, 0.6921], ["O", 0.6366, 0.898, 0.787], ["O", 0.902, 0.38, 0.7236], ["Zr", 0.0612, 0.136, 0.806], ["N", 0.5599, 0.5758, 0.7215], ["Zr", 0.9624, 0.6922, 0.8655], ["Zr", 0.7206, 0.7854, 0.9229], ["Zr", 0.8725, 0.1963, 0.7453], ["O", 0.0964, 0.9704, 0.7956], ["O", 0.1724, 0.8405, 0.9607], ["Zr", 0.5616, 0.0218, 0.809], ["O", 0.7979, 0.651, 0.9013], ["Zr", 0.1718, 0.3364, 0.8683], ["Zr", 0.4443, 0.6997, 0.8725], ["O", 0.8703, 0.6256, 0.7213], ["Zr", 0.8294, 0.5185, 0.9339], ["O", 0.7043, 0.1662, 0.843], ["O", 0.2381, 0.4733, 0.9078], ["Zr", 0.7809, 0.0748, 0.8754], ["O", 0.3446, 0.1741, 0.9614], ["O", 0.3775, 0.003, 0.7163], ["Zr", 0.5578, 0.1453, 0.6953], ["Zr", 0.6763, 0.5057, 0.6949], ["Zr", 0.9994, 0.5543, 0.7532], ["O", 0.9762, 0.2542, 0.8908], ["O", 0.5179, 0.8484, 0.8371], ["Zr", 0.6152, 0.4889, 0.8755], ["O", 0.319, 0.6585, 0.9636], ["O", 0.8336, 0.1766, 0.6592], ["O", 0.1802, 0.3349, 0.9621], ["Zr", 0.1962, 0.6271, 0.9278], ["O", 0.0264, 0.0159, 0.962], ["O", 0.9434, 0.0644, 0.7682], ["Zr", 0.3115, 0.821, 0.737], ["O", 0.6247, 0.3772, 0.9139], ["O", 0.5054, 0.0171, 0.9643], ["O", 0.0085, 0.5936, 0.9058], ["O", 0.126, 0.7254, 0.8388], ["O", 0.3598, 0.0235, 0.8333], ["O", 0.0022, 0.5148, 0.9615], ["Zr", 0.8193, 0.0159, 0.6868], ["O", 0.987, 0.0139, 0.6601], ["O", 0.5741, 0.3259, 0.7206], ["O", 0.7608, 0.7401, 0.7826], ["O", 0.5181, 0.514, 0.6612], ["Zr", 0.1798, 0.999, 0.933], ["O", 0.6812, 0.1218, 0.9074], ["O", 0.6534, 0.3324, 0.6625], ["O", 0.2808, 0.2579, 0.7278], ["Zr", 0.9639, 0.8876, 0.7508], ["O", 0.5196, 0.5933, 0.9051], ["Zr", 0.7137, 0.8253, 0.8243], ["O", 0.4936, 0.4869, 0.9639], ["O", 0.2956, 0.5321, 0.8446], ["O", 0.8334, 0.6581, 0.6611], ["N", 0.6593, 0.8331, 0.6623], ["O", 0.8281, 0.6645, 0.9621], ["Zr", 0.5617, 0.1659, 0.9326], ["O", 0.8623, 0.0304, 0.8341], ["O", 0.6637, 0.8487, 0.8799], ["O", 0.3903, 0.3314, 0.8779], ["Zr", 0.0292, 0.6956, 0.6856], ["O", 0.3246, 0.647, 0.6599], ["N", 0.8831, 0.5196, 0.7923], ["Zr", 0.7279, 0.5528, 0.8078], ["O", 0.472, 0.7826, 0.7239], ["O", 0.1161, 0.9132, 0.8898], ["Zr", 0.1975, 0.8496, 0.8024], ["O", 0.3919, 0.9387, 0.7792], ["O", 0.507, 0.0167, 0.6594], ["Zr", 0.2355, 0.4934, 0.7981], ["O", 0.2411, 0.3088, 0.79], ["N", 0.9947, 0.5134, 0.6615], ["O", 0.6965, 0.0888, 0.7157], ["N", 0.9984, 0.1955, 0.7101], ["O", 0.8719, 0.7702, 0.8376], ["N", 0.1513, 0.6311, 0.7143], ["Zr", 0.6046, 0.7498, 0.7526], ["O", 0.0464, 0.3275, 0.8304], ["O", 0.185, 0.1915, 0.9142], ["N", 0.6657, 0.8278, 0.9606]]}, "structure_after_r2scan": {"lattice_angstrom": [[9.228, 5.328, 0.0], [-9.228, 5.328, 0.0], [0.0, 0.0, 44.03]], "sites_fractional": [["Si", 0.9962, 0.5004, 0.622], ["Si", 0.1674, 0.8358, 0.6215], ["Si", 0.9948, 0.9993, 0.6222], ["Si", 0.1664, 0.3322, 0.6233], ["Si", 0.3293, 0.664, 0.6216], ["Si", 0.3298, 0.1647, 0.6237], ["Si", 0.5014, 0.4992, 0.6225], ["Si", 0.6621, 0.8314, 0.6227], ["Si", 0.4992, 0.0007, 0.6221], ["Si", 0.6629, 0.3307, 0.624], ["Si", 0.8311, 0.6641, 0.6229], ["Si", 0.8328, 0.1696, 0.6221], ["C", 0.1647, 0.6669, 0.6078], ["C", 0.3333, 0.0016, 0.6081], ["C", 0.164, 0.1652, 0.6087], ["C", 0.3332, 0.4979, 0.6086], ["C", 0.4965, 0.8323, 0.6082], ["C", 0.4975, 0.3313, 0.6092], ["C", 0.6664, 0.6665, 0.6084], ["C", 0.8293, 0.9998, 0.6083], ["C", 0.6661, 0.168, 0.6083], ["C", 0.8283, 0.4974, 0.6083], ["C", 0.9971, 0.8328, 0.6087], ["C", 0.001, 0.3347, 0.6084], ["Si", 0.1665, 0.6667, 0.5652], ["Si", 0.3335, 0.0005, 0.5653], ["Si", 0.1663, 0.1665, 0.5656], ["Si", 0.3332, 0.4991, 0.5655], ["Si", 0.4994, 0.8332, 0.5654], ["Si", 0.4996, 0.3328, 0.5658], ["Si", 0.6668, 0.6666, 0.5654], ["Si", 0.8323, 0.9998, 0.5653], ["Si", 0.6667, 0.1674, 0.5654], ["Si", 0.8319, 0.4991, 0.5655], ["Si", 0.999, 0.833, 0.5655], ["Si", 0.0004, 0.3336, 0.5654], ["C", 0.1667, 0.5, 0.551], ["C", 0.3333, 0.8333, 0.551], ["C", 0.1667, 1.0, 0.551], ["C", 0.3333, 0.3333, 0.551], ["C", 0.5, 0.6667, 0.551], ["C", 0.5, 0.1667, 0.551], ["C", 0.6667, 0.5, 0.551], ["C", 0.8333, 0.8333, 0.551], ["C", 0.6667, 1.0, 0.551], ["C", 0.8333, 0.3333, 0.551], ["C", 0.0, 0.6667, 0.551], ["C", 0.0, 0.1667, 0.551], ["Si", 0.1667, 0.5, 0.508], ["Si", 0.3333, 0.8333, 0.508], ["Si", 0.1667, 1.0, 0.508], ["Si", 0.3333, 0.3333, 0.508], ["Si", 0.5, 0.6667, 0.508], ["Si", 0.5, 0.1667, 0.508], ["Si", 0.6667, 0.5, 0.508], ["Si", 0.8333, 0.8333, 0.508], ["Si", 0.6667, 1.0, 0.508], ["Si", 0.8333, 0.3333, 0.508], ["Si", 0.0, 0.6667, 0.508], ["Si", 0.0, 0.1667, 0.508], ["C", 0.1667, 0.6667, 0.4937], ["C", 0.3333, 0.0, 0.4937], ["C", 0.1667, 0.1667, 0.4937], ["C", 0.3333, 0.5, 0.4937], ["C", 0.5, 0.8333, 0.4937], ["C", 0.5, 0.3333, 0.4937], ["C", 0.6667, 0.6667, 0.4937], ["C", 0.8333, 0.0, 0.4937], ["C", 0.6667, 0.1667, 0.4937], ["C", 0.8333, 0.5, 0.4937], ["C", 0.0, 0.8333, 0.4937], ["C", 0.0, 0.3333, 0.4937], ["Si", 0.1667, 0.6667, 0.4508], ["Si", 0.3333, 0.0, 0.4508], ["Si", 0.1667, 0.1667, 0.4508], ["Si", 0.3333, 0.5, 0.4508], ["Si", 0.5, 0.8333, 0.4508], ["Si", 0.5, 0.3333, 0.4508], ["Si", 0.6667, 0.6667, 0.4508], ["Si", 0.8333, 0.0, 0.4508], ["Si", 0.6667, 0.1667, 0.4508], ["Si", 0.8333, 0.5, 0.4508], ["Si", 0.0, 0.8333, 0.4508], ["Si", 0.0, 0.3333, 0.4508], ["C", 1.0, 0.5, 0.4367], ["C", 0.1667, 0.8333, 0.4367], ["C", 0.0, 0.0, 0.4367], ["C", 0.1667, 0.3333, 0.4367], ["C", 0.3333, 0.6667, 0.4367], ["C", 0.3333, 0.1667, 0.4367], ["C", 0.5, 0.5, 0.4367], ["C", 0.6667, 0.8333, 0.4367], ["C", 0.5, 1.0, 0.4367], ["C", 0.6667, 0.3333, 0.4367], ["C", 0.8333, 0.6667, 0.4367], ["C", 0.8333, 0.1667, 0.4367], ["Si", 1.0, 0.5, 0.3937], ["Si", 0.1667, 0.8333, 0.3937], ["Si", 0.0, 0.0, 0.3937], ["Si", 0.1667, 0.3333, 0.3937], ["Si", 0.3333, 0.6667, 0.3937], ["Si", 0.3333, 0.1667, 0.3937], ["Si", 0.5, 0.5, 0.3937], ["Si", 0.6667, 0.8333, 0.3937], ["Si", 0.5, 1.0, 0.3937], ["Si", 0.6667, 0.3333, 0.3937], ["Si", 0.8333, 0.6667, 0.3937], ["Si", 0.8333, 0.1667, 0.3937], ["C", 0.1667, 0.6667, 0.3793], ["C", 0.3333, 0.0, 0.3793], ["C", 0.1667, 0.1667, 0.3793], ["C", 0.3333, 0.5, 0.3793], ["C", 0.5, 0.8333, 0.3793], ["C", 0.5, 0.3333, 0.3793], ["C", 0.6667, 0.6667, 0.3793], ["C", 0.8333, 0.0, 0.3793], ["C", 0.6667, 0.1667, 0.3793], ["C", 0.8333, 0.5, 0.3793], ["C", 0.0, 0.8333, 0.3793], ["C", 0.0, 0.3333, 0.3793], ["H", 0.1667, 0.6667, 0.355], ["H", 0.3333, 0.0, 0.355], ["H", 0.1667, 0.1667, 0.355], ["H", 0.3333, 0.5, 0.355], ["H", 0.5, 0.8333, 0.355], ["H", 0.5, 0.3333, 0.355], ["H", 0.6667, 0.6667, 0.355], ["H", 0.8333, 0.0, 0.355], ["H", 0.6667, 0.1667, 0.355], ["H", 0.8333, 0.5, 0.355], ["H", 0.0, 0.8333, 0.355], ["H", 0.0, 0.3333, 0.355], ["Si", 0.0021, 0.5019, 0.9995], ["Si", 0.1681, 0.8329, 0.9993], ["Si", 0.0032, 0.0009, 0.0001], ["Si", 0.1701, 0.3345, 0.9998], ["Si", 0.334, 0.6664, 0.0001], ["Si", 0.3369, 0.1686, 0.9994], ["Si", 0.5015, 0.4989, 0.0005], ["Si", 0.6654, 0.8322, 0.9981], ["Si", 0.5007, 0.999, 0.001], ["Si", 0.6717, 0.332, 0.0014], ["Si", 0.8308, 0.6669, 0.9996], ["Si", 0.8361, 0.1669, 0.0003], ["C", 0.1675, 0.6676, 0.0139], ["C", 0.3328, 0.0003, 0.0139], ["C", 0.1697, 0.1679, 0.0139], ["C", 0.3349, 0.5, 0.0141], ["C", 0.4999, 0.8324, 0.0141], ["C", 0.5032, 0.3324, 0.0141], ["C", 0.6666, 0.6661, 0.0141], ["C", 0.8355, 0.9995, 0.0136], ["C", 0.6692, 0.1652, 0.0149], ["C", 0.8358, 0.5022, 0.014], ["C", 0.0004, 0.8325, 0.0131], ["C", 0.0032, 0.3357, 0.0136], ["Si", 0.1667, 0.667, 0.057], ["Si", 0.3327, 0.9999, 0.057], ["Si", 0.1672, 0.1669, 0.057], ["Si", 0.3335, 0.5, 0.0571], ["Si", 0.5, 0.8329, 0.0569], ["Si", 0.5003, 0.3328, 0.0571], ["Si", 0.6666, 0.6666, 0.0569], ["Si", 0.8335, 0.9996, 0.0567], ["Si", 0.6672, 0.1661, 0.0574], ["Si", 0.8339, 0.5007, 0.0571], ["Si", 0.9998, 0.833, 0.0568], ["Si", 0.0008, 0.334, 0.0569], ["C", 0.1667, 0.5, 0.0714], ["C", 0.3333, 0.8333, 0.0714], ["C", 0.1667, 1.0, 0.0714], ["C", 0.3333, 0.3333, 0.0714], ["C", 0.5, 0.6667, 0.0714], ["C", 0.5, 0.1667, 0.0714], ["C", 0.6667, 0.5, 0.0714], ["C", 0.8333, 0.8333, 0.0714], ["C", 0.6667, 1.0, 0.0714], ["C", 0.8333, 0.3333, 0.0714], ["C", 0.0, 0.6667, 0.0714], ["C", 0.0, 0.1667, 0.0714], ["Si", 0.1667, 0.5, 0.1144], ["Si", 0.3333, 0.8333, 0.1144], ["Si", 0.1667, 1.0, 0.1144], ["Si", 0.3333, 0.3333, 0.1144], ["Si", 0.5, 0.6667, 0.1144], ["Si", 0.5, 0.1667, 0.1144], ["Si", 0.6667, 0.5, 0.1144], ["Si", 0.8333, 0.8333, 0.1144], ["Si", 0.6667, 1.0, 0.1144], ["Si", 0.8333, 0.3333, 0.1144], ["Si", 0.0, 0.6667, 0.1144], ["Si", 0.0, 0.1667, 0.1144], ["C", 0.1667, 0.6667, 0.1287], ["C", 0.3333, 0.0, 0.1287], ["C", 0.1667, 0.1667, 0.1287], ["C", 0.3333, 0.5, 0.1287], ["C", 0.5, 0.8333, 0.1287], ["C", 0.5, 0.3333, 0.1287], ["C", 0.6667, 0.6667, 0.1287], ["C", 0.8333, 0.0, 0.1287], ["C", 0.6667, 0.1667, 0.1287], ["C", 0.8333, 0.5, 0.1287], ["C", 0.0, 0.8333, 0.1287], ["C", 0.0, 0.3333, 0.1287], ["Si", 0.1667, 0.6667, 0.1716], ["Si", 0.3333, 0.0, 0.1716], ["Si", 0.1667, 0.1667, 0.1716], ["Si", 0.3333, 0.5, 0.1716], ["Si", 0.5, 0.8333, 0.1716], ["Si", 0.5, 0.3333, 0.1716], ["Si", 0.6667, 0.6667, 0.1716], ["Si", 0.8333, 0.0, 0.1716], ["Si", 0.6667, 0.1667, 0.1716], ["Si", 0.8333, 0.5, 0.1716], ["Si", 0.0, 0.8333, 0.1716], ["Si", 0.0, 0.3333, 0.1716], ["C", 1.0, 0.5, 0.1857], ["C", 0.1667, 0.8333, 0.1857], ["C", 0.0, 0.0, 0.1857], ["C", 0.1667, 0.3333, 0.1857], ["C", 0.3333, 0.6667, 0.1857], ["C", 0.3333, 0.1667, 0.1857], ["C", 0.5, 0.5, 0.1857], ["C", 0.6667, 0.8333, 0.1857], ["C", 0.5, 1.0, 0.1857], ["C", 0.6667, 0.3333, 0.1857], ["C", 0.8333, 0.6667, 0.1857], ["C", 0.8333, 0.1667, 0.1857], ["Si", 1.0, 0.5, 0.2287], ["Si", 0.1667, 0.8333, 0.2287], ["Si", 0.0, 0.0, 0.2287], ["Si", 0.1667, 0.3333, 0.2287], ["Si", 0.3333, 0.6667, 0.2287], ["Si", 0.3333, 0.1667, 0.2287], ["Si", 0.5, 0.5, 0.2287], ["Si", 0.6667, 0.8333, 0.2287], ["Si", 0.5, 1.0, 0.2287], ["Si", 0.6667, 0.3333, 0.2287], ["Si", 0.8333, 0.6667, 0.2287], ["Si", 0.8333, 0.1667, 0.2287], ["C", 0.1667, 0.6667, 0.2431], ["C", 0.3333, 0.0, 0.2431], ["C", 0.1667, 0.1667, 0.2431], ["C", 0.3333, 0.5, 0.2431], ["C", 0.5, 0.8333, 0.2431], ["C", 0.5, 0.3333, 0.2431], ["C", 0.6667, 0.6667, 0.2431], ["C", 0.8333, 0.0, 0.2431], ["C", 0.6667, 0.1667, 0.2431], ["C", 0.8333, 0.5, 0.2431], ["C", 0.0, 0.8333, 0.2431], ["C", 0.0, 0.3333, 0.2431], ["H", 0.1667, 0.6667, 0.2674], ["H", 0.3333, 0.0, 0.2674], ["H", 0.1667, 0.1667, 0.2674], ["H", 0.3333, 0.5, 0.2674], ["H", 0.5, 0.8333, 0.2674], ["H", 0.5, 0.3333, 0.2674], ["H", 0.6667, 0.6667, 0.2674], ["H", 0.8333, 0.0, 0.2674], ["H", 0.6667, 0.1667, 0.2674], ["H", 0.8333, 0.5, 0.2674], ["H", 0.0, 0.8333, 0.2674], ["H", 0.0, 0.3333, 0.2674], ["O", 0.0167, 0.3587, 0.7749], ["O", 0.1648, 0.3275, 0.6614], ["Zr", 0.0435, 0.3937, 0.6896], ["O", 0.3745, 0.074, 0.909], ["Zr", 0.2886, 0.0742, 0.8673], ["O", 0.7268, 0.1687, 0.7853], ["O", 0.6889, 0.3309, 0.9641], ["O", 0.1564, 0.1381, 0.8487], ["O", 0.2035, 0.6402, 0.7797], ["O", 0.3351, 0.7447, 0.898], ["O", 0.5869, 0.5947, 0.8412], ["Zr", 0.4391, 0.3794, 0.7519], ["O", 0.0685, 0.937, 0.713], ["N", 0.7733, 0.4633, 0.8493], ["Zr", 0.3578, 0.3774, 0.9303], ["O", 0.8738, 0.9771, 0.9112], ["O", 0.1647, 0.8387, 0.6584], ["Zr", 0.9849, 0.1599, 0.9342], ["O", 0.7805, 0.8619, 0.7257], ["Zr", 0.8551, 0.3236, 0.8159], ["O", 0.8507, 0.1741, 0.9632], ["O", 0.4214, 0.5564, 0.7741], ["Zr", 0.4876, 0.6658, 0.6843], ["O", 0.5521, 0.3745, 0.7877], ["O", 0.0912, 0.7729, 0.7581], ["O", 0.3194, 0.1615, 0.661], ["Zr", 0.163, 0.1371, 0.6917], ["O", 0.6328, 0.8793, 0.7874], ["O", 0.8919, 0.3603, 0.7235], ["Zr", 0.059, 0.1178, 0.8059], ["N", 0.553, 0.5607, 0.7211], ["Zr", 0.9589, 0.676, 0.8653], ["Zr", 0.7172, 0.7686, 0.9245], ["Zr", 0.8661, 0.1786, 0.746], ["O", 0.0954, 0.9553, 0.7941], ["O", 0.1678, 0.8379, 0.9611], ["Zr", 0.5553, 0.0013, 0.8096], ["O", 0.7969, 0.6374, 0.9007], ["Zr", 0.1668, 0.3163, 0.8686], ["Zr", 0.4416, 0.6785, 0.8722], ["O", 0.8661, 0.6097, 0.7207], ["Zr", 0.8302, 0.5102, 0.9342], ["O", 0.6997, 0.1461, 0.8431], ["O", 0.2363, 0.4584, 0.9072], ["Zr", 0.776, 0.0536, 0.8757], ["O", 0.3399, 0.1739, 0.9609], ["O", 0.3722, 0.9851, 0.7156], ["Zr", 0.5521, 0.134, 0.6955], ["Zr", 0.6722, 0.495, 0.6944], ["Zr", 0.9936, 0.5357, 0.7526], ["O", 0.9705, 0.236, 0.8905], ["O", 0.5155, 0.829, 0.8375], ["Zr", 0.6129, 0.4715, 0.8755], ["O", 0.3165, 0.6538, 0.9632], ["O", 0.8394, 0.1766, 0.6595], ["O", 0.1735, 0.3286, 0.9617], ["Zr", 0.1928, 0.6097, 0.9273], ["O", 0.023, 0.01, 0.9621], ["O", 0.9384, 0.047, 0.7684], ["Zr", 0.3057, 0.8032, 0.7368], ["O", 0.6395, 0.3619, 0.9118], ["O", 0.4999, 0.0091, 0.9644], ["O", 0.0048, 0.5756, 0.9051], ["O", 0.1185, 0.7054, 0.838], ["O", 0.3572, 0.0036, 0.833], ["O", 0.0006, 0.511, 0.9616], ["Zr", 0.8137, 0.0043, 0.6865], ["O", 0.9833, 0.0058, 0.6597], ["O", 0.5701, 0.3141, 0.7201], ["O", 0.7574, 0.7223, 0.7818], ["O", 0.5161, 0.5091, 0.6605], ["Zr", 0.1772, 0.9914, 0.9331], ["O", 0.6738, 0.0986, 0.907], ["O", 0.6515, 0.3259, 0.6621], ["O", 0.2791, 0.2436, 0.7266], ["Zr", 0.9596, 0.8719, 0.7505], ["O", 0.5175, 0.5747, 0.9053], ["Zr", 0.7122, 0.8075, 0.8245], ["O", 0.4913, 0.4832, 0.9634], ["O", 0.2928, 0.5105, 0.8445], ["O", 0.8322, 0.6524, 0.6609], ["N", 0.6539, 0.825, 0.662], ["O", 0.8229, 0.6612, 0.9612], ["Zr", 0.5642, 0.1545, 0.9323], ["O", 0.8601, 0.012, 0.8344], ["O", 0.6616, 0.8278, 0.8801], ["O", 0.392, 0.3135, 0.8786], ["Zr", 0.0271, 0.6863, 0.6854], ["O", 0.3281, 0.6493, 0.6589], ["N", 0.8705, 0.492, 0.7908], ["Zr", 0.7238, 0.535, 0.8071], ["O", 0.4688, 0.7696, 0.724], ["O", 0.1168, 0.9007, 0.8897], ["Zr", 0.1924, 0.8309, 0.8017], ["O", 0.3867, 0.9189, 0.7789], ["O", 0.5075, 0.0122, 0.6589], ["Zr", 0.2294, 0.475, 0.7978], ["O", 0.2347, 0.2911, 0.7886], ["N", 0.9922, 0.5069, 0.6607], ["O", 0.692, 0.0757, 0.7152], ["N", 0.9923, 0.1775, 0.7103], ["O", 0.8711, 0.7532, 0.8363], ["N", 0.1451, 0.6131, 0.7136], ["Zr", 0.6002, 0.7339, 0.7525], ["O", 0.0431, 0.3088, 0.8299], ["O", 0.1767, 0.1791, 0.9134], ["N", 0.6626, 0.8252, 0.9602]]}, "definitions": "The barrier for holes is the channel's valence edge less the insulator's, and that for electrons is the insulator's conduction edge less the channel's. By our own rule, the glass's valence edge passes over one filled level for every 20 anions, which in oxides usually puts it 0.2 to 0.7 eV under the highest, and with nitrogen can put it further. Its conduction edge passes over up to as many empty levels that are spread over fewer than ten atoms.", "notes_on_the_results": {"known_limit": "Against 12 measured cases on GaN and SiC, ten of this method's conduction edges were within about 0.8 eV, as often high as low. MgO's was about 3 eV too low, and that of an oxide of Al and Ti 1.5 eV too high. So a change in the barrier for electrons between insulators was no better than predicting none. "}, "run_times": ["r²SCAN and HSE06 on the channel's crystal (8 atoms): 8 s on 16 vCPUs (Intel Xeon).", "melt, quench and vibrations of the glass with PET-MAD, 6 runs (99 atoms): 1,173 to 2,043 s each on 4 vCPUs (AMD EPYC, Intel Xeon).", "r²SCAN relaxation of the glass in the DFT code, 6 runs (99 atoms): 108 to 392 s each on 16 vCPUs (AMD EPYC).", "levels of the glass in the DFT code, once with HSE06 and twice with dielectric-dependent PBE0, 6 runs (99 atoms): 217 to 528 s each on 16 vCPUs (AMD EPYC, Intel Xeon).", "melt and quench of the insulator on the channel with PET-MAD, 10 runs (275 atoms): 702 to 2,005 s each on 16 vCPUs (AMD EPYC, Intel Xeon).", "r²SCAN relaxation of the stack in the DFT code, 10 runs (371 atoms): 228 to 626 s each on 16 vCPUs (AMD EPYC, Intel Xeon)."]}